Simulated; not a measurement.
{"formula": "Zr8C2N", "space_group": "C2/m", "property": "electric field gradients and quadrupole couplings", "method": {"name": "r²SCAN", "program": "dft", "known_error": "In our tests on 74 crystals, 83 quadrupole couplings of various elements lay typically 10% from the measured ones, and within 25% four times in five, though small ones can be far off."}, "notes": ["The gradients are for atoms at rest. Vzz is the tensor's principal value of largest size. A coupling is the size of eQVzz/h, for the isotope's tabulated quadrupole moment Q (Stone, IAEA, INDC(NDS)-0833, 2021). A site's number counts its element's sites in the structure's order."], "caution": "Some of these results are doubtful; see the notes after them.", "structure": {"cell": {"a": 10.449, "b": 7.726, "c": 4.971, "beta": 90.72}, "sites": [["Zr", "4i", 0.1755, 0, 0.7437], ["Zr", "4i", 0.3924, 0, 0.2483], ["Zr", "8j", 0.1025, 0.2082, 0.2404], ["C", "4i", 0.3887, 0, 0.7458], ["N", "2a", 0, 0, 0]], "relaxed_in": "r²SCAN", "starting_structure": "a calculated one from the Alexandria database"}, "values": {"sites": {"Zr1": {"Vzz_1e21_V_per_m2": -19.7, "asymmetry": 0.21, "isotope": "91Zr", "quadrupole_coupling_size_MHz": 83.7, "highest_NQR_line_MHz": 24.9}, "Zr2": {"Vzz_1e21_V_per_m2": 9.48, "asymmetry": 0.34, "isotope": "91Zr", "quadrupole_coupling_size_MHz": 40.4, "highest_NQR_line_MHz": 11.8}, "Zr3": {"Vzz_1e21_V_per_m2": -14.8, "asymmetry": 0.27, "isotope": "91Zr", "quadrupole_coupling_size_MHz": 62.9, "highest_NQR_line_MHz": 18.6}, "C": {"Vzz_1e21_V_per_m2": 1.56, "asymmetry": 0.12}, "N": {"Vzz_1e21_V_per_m2": -0.94, "asymmetry": 0.51, "Vzz_axis": "at 60° to its shortest bond (to Zr)", "isotope": "14N", "quadrupole_coupling_size_MHz": 0.462, "highest_NQR_line_MHz": 0.406}}}, "ground_state": {"method": "r²SCAN", "program": "dft", "energy_above_hull_meV_per_atom": 102, "magnetic_order": "none"}, "notes_on_the_results": {"notes": ["By Löwdin's projections, N's p orbital along the axis of Vzz holds 1.43 electrons, and the two across it 1.40 each on average. These counts move charge from anions to cations, so they compare only between sites with like neighbours, and to about 0.03 electron. In our tests an imbalance of under 0.2 electron followed the gradient poorly.", "At Zr1, Zr2, Zr3 and C, a coarser mesh of k-points may change the gradient by up to a quarter, or by 0.04 × 10²¹ V/m² where it is small."]}, "run_times": {"this_property": ["r²SCAN single point with electric field gradients, 2 runs (11 atoms): 9 s (480 k-points) and 15 s (924 k-points) on 16 vCPUs (AMD EPYC).", "r²SCAN single point (11 atoms, 480 k-points): 17 s on 16 vCPUs (AMD EPYC).", "Together these used 11 vCPU-minutes."]}}